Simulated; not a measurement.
{"property": "core-level binding energies and their shifts (XPS)", "surface": "Ge(100)-(2×1), with one H on each dimer atom", "species": "ClF3 (chlorine trifluoride), after a reaction on the surface. It is split into ClF (bonded to the surface's H) and 2 × F (bonded to the surface's Ge). Within the adsorbate 2 Cl–F bonds opened. Within the slab 1 Ge–Ge bond opened.", "structure_from": "r²SCAN+rVV10 in our DFT code relaxed it, after a search with a learned potential. That search was for the whole adsorbate and met this product on the way, so other products may lie lower, and the barrier to it wasn't calculated. In that functional it lies at -5.25 eV from the clean slab and the free adsorbate.", "series": ["Core levels of the products of the adsorption of fluorinating gases on Ge(100)-(2×1), with one H on each dimer atom, changing the gas", "Core levels of the products of the adsorption of ClF3 on H-ended (100) faces, changing the semiconductor", "Core levels of the products of the adsorption of ClF3 on Ge(100), changing how the surface is ended"], "slab": "The slab was cut from the bulk crystal, with 7 atomic layers and an H-capped back. The lowest 2 layers and their H are held. Here its cell has 56 Ge, 24 H, Cl and 3 F in all, on 1.28 nm², which makes 0.78 of the added species per nm².", "definition": "A binding energy is the energy that takes one electron out of that atom's core shell, with the other electrons relaxed and the nuclei held, as in the main line of an X-ray photoelectron spectrum (XPS). It counts from the clean face's vacuum level, with the substrate's own lines held where they are on the clean face, as spectra are aligned in practice. A measured spectrum counts from the sample's Fermi level, and so lies several eV lower, so it's the distances between the lines here, the substrate's included, that compare with one. A shift is this line less the other, so that a positive one is a higher binding energy. Its initial-state part is the change in the depth of the shell's Kohn–Sham level without a hole, and its final-state part is the rest, which is negative where the hole is better screened. Satellites, multiplets and vibrations are left out.", "method": "Plane-wave PAW DFT in VASP 6.6.1, in r²SCAN, HSE06 and PBEsol, all on that one structure, with a cutoff of 450 eV, real-space projectors, Gaussian smearing of 0.05 eV, a shifted 2×2 mesh, and the Coulomb kernel cut off across the vacuum. The PAW files are Ge_d, H, Cl_GW and F. Each energy is the difference of two self-consistent total energies, with and without the hole (ΔSCF). The hole is spherical and has no spin, and the rest of the core is frozen. The runs have no spin. The electron leaves the slab. Our own classical correction turns the thin slab, with a hole in every cell, into a thick solid with one hole. It treats the hole as a charge in a layered dielectric (after Komsa and Pasquarello, Phys. Rev. Lett. 110, 095505, 2013), whose permittivity is the slab's own answer to a field in r²SCAN. With a hole the bands' fillings are held, with few or no empty bands, so VASP's warnings of too few bands and of their order are expected. The energy is minimised until a step gains under 3 meV, or for at most 16 steps (twice, if those still gain over 30), in PBEsol from the ground state's orbitals, and then in each other functional from the last one's. That aims at the state which grows out of the ground state, though where the hole pulls an empty level down, electrons can drift into it. Ge's 3d shell is in the valence, so a hole in its 3p shell stands in for one in 3d. HSE06 took one point of that mesh, plus r²SCAN's change from there to the whole mesh. Charges are Bader's, from critic2, and count the hole's own. They're only a rough guide to a shift, since a hole makes its atom's basin swell, and the border between two atoms of one element moves easily. So a species' gain of Bader electrons overstates what the hole draws from the slab, most of all where its atom is bonded to the surface. A bond here is a distance within about 0.4 Å of the sum of two covalent radii.", "scale": "The calculation gives only differences, so each functional is made to match one measured line of each element, which no shift depends on: F 1s at 694.31 eV in HF gas (as given by Beach, 1985); Cl 2p3/2 at 207.39 eV in HCl gas (as given by Beach, 1985); Ge 3d5/2 at 36.85 eV in GeH4 gas (our estimate from the unresolved doublet's 36.9 eV in Perry and Jolly, 1973, on a later calibration).", "known_errors": "Our lab check was on bare and ended faces of Si, Ge, diamond and SiC, small organic molecules on Si and Ge, and bare III–V faces. r²SCAN missed 31 measured shifts between two lines of one element in one sample by 0.12 eV on average, or 25% of their mean size (HSE06 by 0.12 eV and PBEsol by 0.14 eV), and by 0.6 at most, and had the right sign in 24 of the 25 of 0.2 eV or more. It missed 6 distances between lines of unlike elements by 0.17 eV on average, or 0.06% (HSE06 by 0.16 eV and PBEsol by 0.24 eV), and by 0.3 at most. In a change of those from one species or surface to another it missed by 0.23 eV, or 25% of the changes' mean size. That met our own marks. On the molecules by which we chose the PAW files, r²SCAN's shifts differed on average from those of all-electron PySCF, whose whole core relaxes, by 0.03 eV for F (3%; 8 molecules; 0.01 eV in the final-state part alone), 0.09 eV for Cl (3%; 7 molecules; 0.03 eV in the final-state part alone) and 0.04 eV for Ge (1%; 5 molecules; 0.10 eV in the final-state part alone). In tests on a few insulators and semiconductors, a line moved by 0.03 eV on average and 0.16 at most with the holes twice as far apart, at the same coverage (21 holes, in PBEsol); by 0.03 eV on average and 0.10 at most with a thicker slab (9 holes, in PBEsol); by 0.01 eV on average and 0.08 at most with a finer k-mesh (15 holes, in PBEsol); by 0.03 eV on average and 0.13 at most with a cutoff of 600 eV and exact projectors (9 holes, in r²SCAN). No shift of a surface species from a free molecule was checked against measurements, and such a one also has the error of the face's vacuum level. The lines are for this coverage, and include the field of the species in the other cells. In three PBEsol tests outside metals, a quarter of the coverage moved a line by 0.14 to 0.37 eV, or 14 to 27% of the species' change to the vacuum level. A line also depends on its structure: bonds 0.02 Å shorter moved one molecule's Hf 4f by 0.22 eV.", "substrate": {"about": "Its own lines are of a hole on one atom near the clean slab's middle, which is only 4 Å under its outermost atoms, moved by their initial-state shifts to the mean of that element's atoms there.", "binding_energy_eV": {"Ge 3d5/2": {"r²SCAN": 33.66, "HSE06": 33.71, "PBEsol": 33.7}}, "standard_deviation_of_those_atoms'_levels_in_r²SCAN_eV": {"Ge": 0.12}, "electronic_permittivity_in_the_slab's_middle_in_r²SCAN": 13.5, "change_of_the_vacuum_level_from_the_clean_face's_in_r²SCAN_eV": 0.95}, "lines": [{"line": "F 1s", "atom": "F1", "which_is": "F, bonded to Ge of the surface", "atoms_like_it_with_itself": 1, "bond_lengths_ang": {"surface Ge": [1.79]}, "height_over_the_clean_face's_outermost_heavy_atom_ang": 0.1, "binding_energy_eV": {"r²SCAN": 688.67, "HSE06": 688.57, "PBEsol": 688.65}, "shifts": [{"from": "free ClF3's F bonded to Cl (the mean of 3 such atoms, at 693.16 eV in r²SCAN, which lie from 692.35 to 694.77)", "eV": {"r²SCAN": -4.49, "HSE06": -4.55, "PBEsol": -4.53}, "initial-state_part_in_r²SCAN_eV": -2.32, "final-state_part_in_r²SCAN_eV": -2.17}], "in_r²SCAN": {"bader_charge_without_and_with_the_hole_e": [-0.76, -0.04], "species'_gain_of_bader_electrons_with_the_hole": 0.15, "correction_for_the_hole's_images_already_included_eV": 2.27}}, {"line": "F 1s", "atom": "F2", "which_is": "F, bonded to Ge of the surface", "atoms_like_it_with_itself": 1, "bond_lengths_ang": {"surface Ge": [1.79]}, "height_over_the_clean_face's_outermost_heavy_atom_ang": 0.7, "binding_energy_eV": {"r²SCAN": 689.1, "HSE06": 689.02, "PBEsol": 689.07}, "shifts": [{"from": "free ClF3's F bonded to Cl (the mean of 3 such atoms, at 693.16 eV in r²SCAN, which lie from 692.35 to 694.77)", "eV": {"r²SCAN": -4.06, "HSE06": -4.1, "PBEsol": -4.11}, "initial-state_part_in_r²SCAN_eV": -1.95, "final-state_part_in_r²SCAN_eV": -2.11}], "in_r²SCAN": {"bader_charge_without_and_with_the_hole_e": [-0.76, -0.03], "species'_gain_of_bader_electrons_with_the_hole": 0.21, "correction_for_the_hole's_images_already_included_eV": 2.29}}, {"line": "Cl 2p3/2", "atom": "Cl3", "which_is": "Cl in ClFH, bonded to H and F", "atoms_like_it_with_itself": 1, "bond_lengths_ang": {"H": [1.62], "F": [1.79]}, "height_over_the_clean_face's_outermost_heavy_atom_ang": 2.5, "doubt": "Its energy was slow to settle, probably as electrons drifted into a level that the hole pulls down. So every functional's value may include some or all of that transfer, and a measured line may be split, or lie higher. ", "binding_energy_eV": {"r²SCAN": 203.79, "HSE06": 204.07, "PBEsol": 203.77}, "shifts": [{"from": "free ClF3's Cl bonded to 3 F", "eV": {"r²SCAN": -9.0, "HSE06": -9.05, "PBEsol": -8.81}, "initial-state_part_in_r²SCAN_eV": -5.52, "final-state_part_in_r²SCAN_eV": -3.48}], "in_r²SCAN": {"bader_charge_without_and_with_the_hole_e": [0.14, 0.41], "species'_gain_of_bader_electrons_with_the_hole": 0.51, "correction_for_the_hole's_images_already_included_eV": 2.41}}, {"line": "F 1s", "atom": "F4", "which_is": "F in ClFH, bonded to Cl", "atoms_like_it_with_itself": 1, "bond_lengths_ang": {"Cl": [1.79]}, "height_over_the_clean_face's_outermost_heavy_atom_ang": 3.6, "doubt": "Its energy was slow to settle, probably as electrons drifted into a level that the hole pulls down. So every functional's value may include some or all of that transfer, and a measured line may be split, or lie higher. ", "binding_energy_eV": {"r²SCAN": 686.83, "HSE06": 686.76, "PBEsol": 686.91}, "shifts": [{"from": "free ClF3's F bonded to Cl (the mean of 3 such atoms, at 693.16 eV in r²SCAN, which lie from 692.35 to 694.77)", "eV": {"r²SCAN": -6.33, "HSE06": -6.35, "PBEsol": -6.26}, "initial-state_part_in_r²SCAN_eV": -3.05, "final-state_part_in_r²SCAN_eV": -3.28}], "in_r²SCAN": {"bader_charge_without_and_with_the_hole_e": [-0.49, 0.05], "species'_gain_of_bader_electrons_with_the_hole": 0.46, "correction_for_the_hole's_images_already_included_eV": 2.59}}, {"line": "Ge 3d5/2", "atom": "Ge5", "which_is": "surface Ge bonded to H and 2 Ge, and to F of the species", "atoms_like_it_with_itself": 2, "bond_lengths_ang": {"H": [1.54], "Ge": [2.43, 2.43], "species F": [1.79]}, "height_over_the_clean_face's_outermost_heavy_atom_ang": 0.0, "binding_energy_eV": {"r²SCAN": 34.7, "HSE06": 34.78, "PBEsol": 34.64}, "shifts": [{"from": "the substrate's own line", "eV": {"r²SCAN": 1.05, "HSE06": 1.07, "PBEsol": 0.93}, "initial-state_part_in_r²SCAN_eV": 0.51, "final-state_part_in_r²SCAN_eV": 0.54}], "in_r²SCAN": {"bader_charge_without_and_with_the_hole_e": [0.9, 0.77], "range_of_the_like_atoms'_initial-state_shifts_from_this_one_eV": [0.0, 0.16], "correction_for_the_hole's_images_already_included_eV": 2.23}}], "agreement_of_the_functionals": {"shifts_whose_sign_they_agree_on": 5, "shifts_whose_sign_they_disagree_on": 0, "their_mean_span": "0.11 eV, or 2% of the shifts' mean size"}, "clean_face's_top_atoms'_binding_energies_in_r²SCAN_eV": ["Ge bonded to H and 3 Ge, 0.0 Å deep: 33.81", "Ge bonded to 4 Ge, 1.3 Å deep: 33.65"], "structure": {"about": "In Å, with z along the outward normal. The atoms with lines are numbered, and the rest of the species and the slab's nearest atoms follow.", "cell_ang": [[11.313, 0.0, 0.0], [0.0, 11.313, 0.0], [0.0, 0.0, 23.0]], "atoms": ["F1 0.00 0.00 0.00", "F2 3.02 -2.99 0.59", "Cl3 0.42 -2.21 2.36", "F4 -0.65 -3.07 3.51", "Ge5 4.16 -4.18 -0.11", "H 1.52 -1.38 1.51", "H 4.79 -4.82 1.14", "Ge 1.24 -1.28 -0.12", "Ge 2.71 -5.65 -1.39", "Ge 5.64 -2.75 -1.40", "H -1.35 -4.41 1.36", "H -1.67 1.64 1.36", "Ge -2.00 1.97 -0.10", "Ge 2.91 0.00 -1.37", "Ge -0.14 2.92 -1.36", "Ge -0.04 -2.94 -1.37", "Ge -2.95 0.11 -1.37", "Ge 1.38 1.46 -2.67", "Ge -1.49 -1.41 -2.68"]}, "run_times": ["the ground state of a slab in VASP, in PBEsol and then r²SCAN, with its answer to a field (84 atoms): 1,076 s on 16 vCPUs (Intel Xeon).", "the ground state of a slab in VASP, in PBEsol and then r²SCAN and then HSE06 (84 atoms): 2,004 s on 16 vCPUs (AMD EPYC).", "a core hole of a slab in VASP, in PBEsol and then r²SCAN, 5 runs (84 atoms): 570 to 1,239 s each on 16 vCPUs (AMD EPYC, Intel Xeon).", "a core hole of a slab in VASP, in PBEsol and then r²SCAN and then HSE06, 5 runs (84 atoms): 1,061 to 2,317 s each on 16 vCPUs (AMD EPYC, Intel Xeon).", "a core hole of a slab in VASP, in r²SCAN, 2 runs (84 atoms): 961 to 1,163 s each on 16 vCPUs (AMD EPYC).", "a core hole of a slab in VASP, in r²SCAN and then HSE06, 2 runs (84 atoms): 1,430 to 2,567 s each on 16 vCPUs (Intel Xeon)."]}